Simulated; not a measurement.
{"formula": "Ac5Os2O12", "space_group": "C2/m", "property": "magnetic ground state among collinear orders", "method": {"name": "r²SCAN", "program": "dft", "known_error": "On insulators without a U in our tests, it told rightly whether a magnet has a net moment or is an antiferromagnet in 124 of 135, missed measured ordered moments by 0.4 μB on average, and gave an order to 9 of 22 that really have none."}, "notes": ["The moments are spins alone, and a site's is that within a sphere whose radius is about 0.4 of its atom's shortest bond. That holds only a third to three quarters of a 4d or 5d ion's spin.", "A label such as O1 counts that element's sites, in the structure's order.", "The values with spin–orbit coupling rest on a further run, with no atom moved and the spins started along c. All the others leave it out.", "With spin–orbit coupling a gap in r²SCAN is usually too narrow, so it needn't be nearer the real one than the gap without.", "The magnetic orders were compared without spin–orbit coupling, which is strong on Os, and can change which is lowest."], "caution": "Some of these results are doubtful; see the notes after them.", "structure": {"cell": {"a": 13.536, "b": 5.893, "c": 8.228, "beta": 107.67}, "sites": [["Ac", "2a", 0, 0, 0], ["Ac", "4i", 0.3128, 0, 0.6644], ["Ac", "4i", 0.3121, 0, 0.1488], ["Os", "4h", 0, 0.2175, 0.5], ["O", "4i", 0.0011, 0, 0.6867], ["O", "4i", 0.5004, 0, 0.6515], ["O", "8j", 0.1535, 0.2414, 0.5748], ["O", "8j", 0.1561, 0.2504, 0.0792]], "relaxed_in": "r²SCAN", "starting_structure": "a calculated one from the Alexandria database"}, "values": {"magnetic_order": "antiferromagnetic", "kind_of_order_is_decided_in_this_method": true, "net_moment_μB_per_formula_unit": 0.0, "site_moments_μB": {"Os": [0.69, -0.69], "O1": [0.03, -0.03], "O3": [0.14, -0.14]}, "with_spin_orbit": {"sizes_of_spin_moments_μB": {"Os": 0.65}}, "without_it_on_the_same_k_points": {"sizes_of_spin_moments_μB": {"Os": 0.69}}, "list_of_orders": [{"order": "the ground state's order (spins opposed in none of the Os–Os pairs at 2.56 Å, all at 3.34 Å, half at 6.78 Å and none at 8.23 Å)", "energy_meV_per_magnetic_atom": -28}, {"order": "spins opposed in none of the Os–Os pairs at 2.56 Å, all at 3.34 Å, half at 6.78 Å and all at 8.23 Å", "energy_meV_per_magnetic_atom": -28}, {"order": "spins opposed in all of the Os–Os pairs at 2.56 Å, none at 3.34 Å, half at 6.78 Å and all at 8.23 Å", "energy_meV_per_magnetic_atom": -9.1}, {"order": "spins opposed in all of the Os–Os pairs at 2.56 Å, none at 3.34 Å, half at 6.78 Å and none at 8.23 Å", "energy_meV_per_magnetic_atom": -9.1}, {"order": "parallel spins", "energy_meV_per_magnetic_atom": 0}]}, "ground_state": {"method": "r²SCAN", "program": "dft", "energy_above_hull_meV_per_atom": 71}, "notes_on_the_results": {"notes": ["By their coarse meshes of k-points, the list's energies can be several meV off.", "Spins are parallel out to 2.56 Å, and opposed in all of the Os–Os pairs at 3.33 Å. The spins form (110) layers 2.3 to 3.0 Å apart, two up and two down.", "This is the lowest state found from 13 collinear starts. The list's distances and energies, per Os, are from rougher runs with fewer k-points, on the structure relaxed from parallel spins. With the two compared states relaxed and with the full k-points, this state lies 29 meV per Os below parallel spins. The list leaves out further states, from 0.0 up. In the list, the state at 0 is a metal.", "The ground state's band edges weren't searched for again with spin–orbit coupling, so its gap with that may be too wide.", "Without a U, the gap in r²SCAN of a compound with moments on an open d shell can be several times too narrow."]}}